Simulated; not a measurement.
{"fragment": "NbCl5", "formula": "NbCl5", "covered_by": "CH3*, 10 in the cell, or 6.5 a nm²", "face": "NbSi₂(10-12)", "about": "Part of a network of reactions for the thermal atomic layer deposition of NbSi2 on itself. The slab was cut from the crystal at rev-vdW-DF2's lattice (a = 4.810, c = 6.607 Å), and is 7.6 Å thick, with its lowest 52% of atoms held and Si outermost. In rev-vdW-DF2 it had the lowest surface energy, by only 1 to 3%, of 24 endings of 6 low-index faces that aren't polar, each in its smallest cell, at chemical potentials midway between those of the film's equilibria with its two neighbouring solids. In rev-vdW-DF2's tests of this slab with Cl, CO and an adatom, a finer k-mesh than the energies' moved an energy of adsorption by up to 0.006 eV (0.5%), a wider cell (where the site was the same) by 0.01 eV (1.0%), and more held layers by 0.03 eV (2.5%), where the percentages are of those energies' mean size.", "method": "Plane-wave PAW DFT in our DFT code. rev-vdW-DF2 made the structures and vibrations, from starts that learned potentials proposed, and r²SCAN+rVV10, optB88-vdW and RPBE are single points on those structures. optB88-vdW is close kin to rev-vdW-DF2, so their agreement shows little. RPBE has no dispersion, so it binds large fragments too weakly, to the slab and to each other. A star marks what is adsorbed. Energies are electronic, with no zero-point energy unless they say so. PET-MAD ran with D3 dispersion. The slab is Nb27Si60, with its lowest 45 atoms held, in a cell of 1.53 nm² by 27.5 Å, with a dipole correction. Its k-mesh is 2×2 shifted for structures and 3×3 shifted for energies, which are extrapolated from a Gaussian smearing of 0.2 eV. Each energy had a search for lower electronic states. rev-vdW-DF2's also tested for a magnet, and the other methods have spin only where it found one. In a bond or a structure the slab's atoms are marked (s) and the layer's (l), and z is from the slab's highest atom under the layer alone. Atoms count as bonded within 1.22 times the sum of their covalent radii plus 0.1 Å, and hollows of different stacking aren't told apart. Wavenumbers are with the slab held still, so by the reduced mass the stretch of a bond to one of its atoms is too low, by up to about half where that atom is much the lighter. The layer is held still too, so the stretch of a heavy atom's bond to one of its light atoms can be several times too low. The layer's copies are spectators, and whatever the equation names is added to them. Every structure has that same count, which stay whole on the slab but are arranged anew, and its energy is taken against the layer alone, as its own search arranged it, which needn't be the lowest way. What is added can squeeze the spectators into the rest of a small cell, which can cost more than on a wide face at this coverage. Only a metal atom that is added, bare or in a complex, may bond to spectators, and not if one of its ligands is their like. Any other bond to one counts as another species, and so as another step. Whether such a layer would form, or last at a process's temperature, isn't tested here.", "the_layer_alone_in_rev-vdW-DF2": {"copies_by_their_bonds": {"C to 1 Nb and 1 Si; H to 1 Nb": 6, "C to 1 Si": 4}, "it_rebuilds_the_face": "It moves atoms of the slab by up to about 1.2 Å."}, "known_errors": ["Against 9 binding energies of H, O and small molecules on Ru, Rh and Ir, derived from measurements, the mean absolute error was 0.33 eV (29% of the mean size) in rev-vdW-DF2, 0.49 (43%) in r²SCAN+rVV10, 0.33 (29%) in optB88-vdW and 0.29 (25%) in RPBE. In rev-vdW-DF2, all of them were too strong. RPBE's error is mostly that of NH₃ and two alkanes, which it binds too weakly or not at all. In rev-vdW-DF2, 7 differences between them of over 0.2 eV (0.61 on average) were 25% off, and 100% had the right sign. So rev-vdW-DF2 missed our pass mark (0.2 eV and 25%, with differences under 50% off and 85% right in sign). Trends between faces are barely tested. No measured case had a halogen, a precursor or a large ligand, or was on Mo or a compound.", "In all 26 whole reactions that were checked against tabulated enthalpies (of metal halides, carbonyls and RuO₄), all four methods put the way from the gaseous precursor to the film too far uphill, by a mean 1.6 to 1.9 eV a molecule (47% to 57% of the mean size). Their spread doesn't show this error, and how it's shared among the steps is unknown.", "That check is of clean faces. Among spectators only two values were checked, water's binding among O on Ru and CO's barrier to burning among O on Rh (with 0.44 of a layer, against the measured 0.5), and the mean absolute error was 0.18 eV (20% of the mean size) in rev-vdW-DF2, 0.33 (37%) in r²SCAN+rVV10, 0.18 (21%) in optB88-vdW and 0.27 (30%) in RPBE. These are too few for a pass.", "A lower arrangement may exist. A fragment that is no step's reactant has seldom had such a start.", "Of 161 random states and tops on covered faces, a search twice as long from another seed found one lower by over 0.1 eV for 29 (18%), by 1.12 eV at most, and only a higher one for 25. It found one for 1 of the 2 that had none.", "In 14 random cases with no spin in the narrower cells, VASP's r²SCAN+rVV10 gave the saddles' heights over their two ends within 0.008 eV of this program's on average (1.0% of their mean size), and 0.04 eV at worst."], "search": "The learned potential PET-MAD relaxed 112 starts, and then 64 changes to the lowest. The starts brought the free molecule down onto the layer or into a hole in it, or took its poses from the clean face, so a lower form may lie behind a barrier. One more had DFT's state on the clean face, held while the spectators settled. Some were set aside, as it broke up (7 starts); one of the slab's atoms left its site (3 starts). Another learned potential relaxed the lowest again. DFT relaxed 7 of the proposed structures.", "reaction": "NbCl5(g) → NbCl5*", "its_energy_eV": {"covered": {"rev-vdW-DF2": -0.95, "r²SCAN+rVV10": -1.1, "optB88-vdW": -1.17, "RPBE": -0.09, "range": "1.08 eV, 131% of their mean size (0.22 eV without RPBE)", "signs": "agree"}, "clean": {"rev-vdW-DF2": -2.58, "r²SCAN+rVV10": -2.65, "optB88-vdW": -2.44, "RPBE": -0.85}}, "rise_from_the_clean_face_eV": {"rev-vdW-DF2": 1.63, "r²SCAN+rVV10": 1.55, "optB88-vdW": 1.28, "RPBE": 0.77, "range": "0.86 eV, 66% of their mean size (0.35 eV without RPBE)", "signs": "agree"}, "entrance": {"about": "A rough estimate of what it costs to get through the layer. PET-MAD pressed the molecule through the layer onto the slab and lifted it off in several ways, and DFT relaxed only the highest point of the lowest one or two, with the height of its centre held and springs that keep its bonds from stretching far, which can raise it. A point whose layer then moved by over 0.8 Å is passed over, so the easiest way in may be lower. It lay 2.5 Å from the slab. That is no saddle, it includes any rearranging of the layer, and the factor has no entropy. In rev-vdW-DF2 it takes 0.5 eV/Å to hold it there, so it's on a steep slope, and the top lies elsewhere. The layer moved by up to 0.5 Å in that relaxation, so a point further in may lie higher.", "above_the_free_molecule_eV": {"r²SCAN+rVV10": 0.67, "optB88-vdW": 0.45, "RPBE": 2.89, "signs": "agree"}, "°C": [200, 300, 400], "log10_Boltzmann_factor": {"rev-vdW-DF2": [-7.3, -6.0, -5.1], "r²SCAN+rVV10": [-7.1, -5.9, -5.0], "optB88-vdW": [-4.8, -4.0, -3.4], "RPBE": [-30.8, -25.4, -21.6], "range": [26.0, 21.4, 18.2], "range_without_RPBE": [2.5, 2.0, 1.7]}}, "in_rev-vdW-DF2": {"bonded": "it lies clear of the slab", "bonded_on_the_clean_face": "Nb to 2 Nb and 5 Si; Cl to 1 Si (×2); Cl to 1 Nb (×2)", "bonds_to_the_slab_Å": "none, and the nearest contact is 4.18 Å", "own_bonds_Å": {"Nb1–Cl2": 2.35, "Nb1–Cl3": 2.37, "Nb1–Cl4": 2.35, "Nb1–Cl5": 2.36, "Nb1–Cl6": 2.25}, "bader_charge_e": -0.51, "bader_charges_e": {"Nb1": 2.13, "Cl2": -0.55, "Cl3": -0.56, "Cl4": -0.55, "Cl5": -0.54, "Cl6": -0.45}, "work_function_eV": {"the_layer_alone": 3.54, "with_it": 4.64}, "moment_of_the_cell_μB": 0.56, "wavenumbers_cm-1": "19 20 25 37 38 45 62 96 121 126 152 159 182 282 329 354 363 425", "to_the_nearest_spectators_Å": ["Cl4–H(l) 2.73", "Cl5–H(l) 2.82", "Cl2–H(l) 2.88"], "structure_Å": "Nb1 0.00 0.00 4.36; Cl2 -1.91 -0.85 3.28; Cl3 1.09 -1.96 3.59; Cl4 2.01 1.14 3.90; Cl5 -1.05 2.11 4.21; Cl6 -0.14 -0.42 6.57; H(l) 2.80 -0.28 1.71; H(l) -1.83 2.90 1.62; H(l) -4.30 0.02 1.95"}, "notes": ["NbCl5* is bound differently on the clean face (Nb to 2 Nb and 5 Si; Cl to 1 Si (×2); Cl to 1 Nb (×2)), so the two faces' values are of unlike states."], "doubts": ["Some of these results are doubtful; see the notes after them."], "notes_on_the_results": {"doubts": ["NbCl5*, with the layer, moves an atom of the slab by about 1.2 Å, so it doesn't simply lie on the face as that was cut.", "NbCl5* has no bond to the surface, but a Bader charge of -0.51 e in rev-vdW-DF2. The energy of such a transfer of charge depends on the cell's area, and these functionals tend to overstate it.", "On PET-MAD 14 of 112 starts of NbCl5* on the clean face broke up, so it may split as it lands. Its state is only the lowest that stayed whole."]}, "run_times": ["a search for a fragment's layers with the learned potential PET-MAD (167 atoms): 6,294 s on 16 vCPUs (AMD EPYC).", "anneals by molecular dynamics, and relaxations with a learned potential, and not DFT (127 atoms): 139 s on one shared H100.", "relaxations with a learned potential, and not DFT, 2 runs (127 to 133 atoms): 2 to 3 s each on one shared H100.", "rev-vdW-DF2 relaxation of a slab in our DFT code, 11 runs (127 to 133 atoms): 158 to 750 s each on 16 vCPUs (AMD EPYC, Intel Xeon).", "rev-vdW-DF2 single point on a slab in our DFT code, with a search for lower electronic states, 5 runs (127 to 133 atoms): 28 to 416 s each on 16 vCPUs (AMD EPYC, Intel Xeon).", "a search for a fragment's poses with the learned potential PET-MAD (93 atoms): 1,149 s on 16 vCPUs (AMD EPYC).", "a search for a fragment's poses among spectators with the learned potential PET-MAD (133 atoms): 1,572 s on 16 vCPUs (AMD EPYC).", "a search for spectators' places around a held fragment with the learned potential PET-MAD (133 atoms): 404 s on 16 vCPUs (AMD EPYC).", "r²SCAN+rVV10 single point on a slab in our DFT code, with a search for lower electronic states, 3 runs (127 to 133 atoms): 141 to 193 s each on 16 vCPUs (AMD EPYC).", "optB88-vdW single point on a slab in our DFT code, with a search for lower electronic states, 3 runs (127 to 133 atoms): 93 to 108 s each on 16 vCPUs (AMD EPYC, Intel Xeon).", "RPBE single point on a slab in our DFT code, with a search for lower electronic states, 3 runs (127 to 133 atoms): 46 to 82 s each on 16 vCPUs (AMD EPYC, Intel Xeon).", "rev-vdW-DF2 single point on a slab in our DFT code, with a search for lower electronic states (133 atoms): 149 s on 32 vCPUs (AMD EPYC).", "rev-vdW-DF2 force constants of an adsorbate by finite differences in our DFT code (133 atoms): 1,115 s on 16 vCPUs (AMD EPYC).", "r²SCAN+rVV10 single point on a slab in our DFT code, with a search for lower electronic states (133 atoms): 289 s on 32 vCPUs (AMD EPYC).", "optB88-vdW single point on a slab in our DFT code, with a search for lower electronic states (133 atoms): 141 s on 32 vCPUs (AMD EPYC).", "RPBE single point on a slab in our DFT code, with a search for lower electronic states (133 atoms): 136 s on 32 vCPUs (AMD EPYC).", "rev-vdW-DF2 relaxation with a molecule's height held in our DFT code, with the learned potential PET-MAD choosing the steps, 2 runs (133 atoms): 519 to 1,153 s each on 16 vCPUs (AMD EPYC, Intel Xeon)."]}